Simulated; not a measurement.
{"formula": "La5Al4Br4", "space_group": "I4/mcm", "property": "plasma frequency and Fermi velocity", "method": {"name": "r²SCAN+rVV10", "program": "The DFT code and BoltzTraP2 26.3.1", "known_error": "In our tests on 28 metals, its plasma frequencies missed the measured ones by 13% in the median and were mostly too high, most of all in the magnets Fe and FeSn, at 1.7 and 2.6 times the measured."}, "notes": ["BoltzTraP2 interpolated the bands from 3864 irreducible k-points. The sums over the Fermi surface are at 300 K, without spin–orbit coupling. The plasma frequency is Drude's, unscreened. All electrons are taken to have one mean free path λ, which isn't calculated. Correlations that make electrons heavier are left out."], "values": {"plasma_frequency_eV": 1.69, "rms_fermi_velocity_1e5_m_per_s": 2.42, "resistivity_times_mean_free_path_1e-16_ohm_m2": 48.3, "lowest_plasma_frequency_eV": 1.45, "highest_plasma_frequency_eV": 1.8, "resistivity_times_mean_free_path_along_best_axis_1e-16_ohm_m2": 46.4, "resistivity_times_mean_free_path_along_worst_axis_1e-16_ohm_m2": 52.6}, "structure": {"cell": {"a": 8.298, "c": 20.069}, "sites": [["La", "4a", 0, 0, 0.25], ["La", "16l", 0.1615, 0.6615, 0.1132], ["Al", "16l", 0.1422, 0.6422, 0.2799], ["Br", "8f", 0, 0, 0.0924], ["Br", "8h", 0.3566, 0.8566, 0]], "relaxed_in": "r²SCAN+rVV10", "starting_structure": "a measured one from the Crystallography Open Database"}, "ground_state": {"method": "r²SCAN+rVV10", "program": "dft", "energy_above_hull_meV_per_atom": 0, "magnetic_order": "none"}, "notes_on_the_results": {"notes": ["The plasma frequency is 1.80 eV in the ab plane and 1.45 along c, with a root mean square of 1.69. On their own k-mesh, these sums have 0.50 states per eV and atom at the Fermi level.", "The resistivity times λ is 46.4 × 10⁻¹⁶ Ω m² in the ab plane and 52.6 along c, with a harmonic mean of 48.3."]}, "run_times": {"this_property": ["r²SCAN+rVV10 single point with band energies, 16 runs (26 atoms, 75 k-points): from 25 s (bands at 20 k-points) to 11 min (bands at 1,288 k-points) on 16 vCPUs (AMD EPYC), summing to 46 min.", "BoltzTraP2, band interpolation and Boltzmann transport, 6 runs (26 atoms, 11 bands): from 2 s (20 irreducible k-points) to 23 s (1,391 irreducible k-points) on 4 vCPUs, summing to 43 s.", "BoltzTraP2, band interpolation and Boltzmann transport (26 atoms, 11 bands, 3,864 irreducible k-points): 80 s on 32 vCPUs (Intel Xeon).", "Together these used 13 vCPU-hours."]}}